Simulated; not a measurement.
{"stack_from_the_bottom_up": "NbSi2(0001) | about 7.5 Cl atoms per nm² | NbSi2(0001)", "subject": "The electrical resistance and the adhesion of a join that holds foreign atoms, such as an etch, a precursor or the air leaves, as at the floor of a via in a chip's wiring.", "series": ["Conductors on both sides of about 7.5 Cl atoms per nm² (what changes is the conductor)", "About 7.5 foreign atoms per nm² between two crystals of NbSi2(0001) (what changes is their element)"], "method": {"structure": "Plane-wave PAW r²SCAN in our DFT code, at 0 K, with a smooth cutoff centred on 450 eV and no spin–orbit coupling. The slab has 100 atoms and 60 Å², with vacuum beyond it and a dipole correction. Its crystals share one plane lattice, at which each bulk was relaxed along the normal. Each lead's outer planes keep that bulk's spacing, and the upper ones move as one block. The rest was relaxed with 12 k-points in the plane and 0.2 eV of Gaussian smearing, without spin.", "search": "The learned potentials PET-MAD-XS and PET-MAD proposed forms, in 720 relaxations and short anneals. Those varied each crystal's translation and twin, the foreign atoms' places, those of a compound's unlike atoms, and the number of each lead's atoms at its face (by whole formula units), which come from or go to its bulk. 4 of 4 independent searches ended within 0.01 J/m² of PET-MAD's lowest. r²SCAN relaxed 13 forms, and the lowest that kept both leads' crystals whole is given, whose start PET-MAD had put 0.29 J/m² over its own. The faces, their orientation and the repeat were chosen, and the foreign atoms were kept at the join and from forming a gas's molecules, so their loss wasn't tried.", "resistance": "Landauer transmission at zero bias between two semi-infinite perfect crystals, from plane-wave PAW DFT in our DFT code, in r²SCAN, PBEsol and LAK (the meta-GGA of Lebeda, Aschebrock and Kümmel), all on one structure. The junction's potential comes from a slab of 262 atoms, with about 15 Å or more of each crystal, k-points that span 38 Å or more, a Gaussian smearing of 0.1 eV and no search for lower electronic states. Each crystal's potential comes from a bulk run of its own. The plane waves fade out smoothly around 360 eV in r²SCAN, 390 eV in PBEsol and 570 eV in LAK. The conductance per area, G, is averaged over the electrons' energies at 300 K, with the atoms at rest, and is summed over 100 inequivalent k-points in r²SCAN, on a fixed mesh of 14×14. With G₁ and G₂ the perfect crystals' ballistic conductances, the specific resistance is 1/G − (1/G₁ + 1/G₂)/2, a formula that takes the arriving electrons' directions to be randomised. 1 fΩ m² is 10⁻¹⁵ Ω m².", "adhesion": "The work of separation is the least that was found for a cut at the join, with the foreign atoms free to take any place on either face, so a fast crack may need more. The leads' atoms only relax after each such move, though that can rebuild a face. None comes from or goes to the bulk on parting, so the faces keep any vacancies of the join. The potentials relaxed 690 partings, and r²SCAN their best 6. Those came from two independent searches, whose works differed by 0.08 J/m² (15.5%). They tried other places for the foreign atoms only in cuts that ran among them or within about a plane of the nearest, though then from any depth, and only relaxed the other cuts. Each half keeps the stack's plane lattice, and was shaken and relaxed by r²SCAN, with no other search for reconstructions. The energies are single points with 28 k-points and 0.15 eV of smearing, extrapolated to none, each with a search for lower electronic states, which tries other magnetic orders in r²SCAN only. PBEsol and RPBE use r²SCAN's structures, scaled evenly to their own mean volume of the two leads."}, "checks_and_errors": {"resistance": "This method missed its lab check. On sharp joins of 27 pairs of elemental metals, the main method differed from the resistances measured in cold, mostly sputtered multilayers by a factor of 1.8 on average, with 16 too high, and several off by over threefold. A magnet counted by a quarter of the sum of its two spins' resistances. Without the 4 pairs that mix most in those samples the mean factor was 1.6. Where two pairs' measurements differ by over 75%, it ordered them rightly 83% of the time. Through a layer of h-BN it was many orders of magnitude under the one measurement, whose transferred sheet may not have been in clean contact. We found no usable measurement for a conducting liner, a residue or a compound's join. As a second code, SIESTA with TBtrans repeated 88 of our smaller junctions in PBEsol, on the same structures and by the same formula. Of those, 53 had a liner or residue, and 81 were drawn at random. It gave no result on 2 more. It hadn't finished 2 more. Our DFT code's whole resistance differed from SIESTA's by a median 1.9%, and by at most 17%.", "adhesion": "Works of adhesion missed our lab check, on 12 similar pairs, nearly all with Cu. Clean cells at 0 K differed from the measurements, most of which were made hot, by 99% of their size on average (10 too high).", "our_tests_of_these_stacks": "In 12 stacks, longer leads with refined k-points moved the resistance by under 4%, but by 9% through graphene. In eight, denser k-points moved the work by under 1%. The structure is far less sure. Nearly tied forms have differed twofold in resistance. In ten such joins a repeat of 1.6 to 2 times the area, with nearly the same amount, changed the resistance by a median 11% and by up to 33%. It changed the work by a median 11% and by up to 43%, except that the weakest join's doubled. Those changes include any misses of the searches. In 12 drawn at random, a search of twice the effort from another seed ended over 0.01 J/m² lower twice and higher twice, by up to 0.09 J/m² (about 4% of a typical work). ", "limits": "A join with foreign atoms is in the lowest form that was found with the conductors' faces free to rearrange, and not as a process would leave it. Leads of one conductor are aligned or twinned, so their clean join has no ordinary grain boundary and little or no resistance, whereas two conductors' has its own. The repeat is too small for wide islands. Semilocal functionals can make an oxide or a halide conduct too well."}, "layers_in_r²SCAN": {"lower NbSi2": {"crystal": "C40", "surface_cells": 3, "principal_strains_in_the_plane_percent": [0.0, 0.0], "strain_along_the_normal_percent": 0.0}, "Cl": {"atoms": {"Cl": 4}, "atoms_per_nm2": 6.7, "range_of_their_heights_A": 1.75}, "upper NbSi2": {"crystal": "C40", "surface_cells": 3, "principal_strains_in_the_plane_percent": [0.0, 0.0], "strain_along_the_normal_percent": 0.0, "least_angle_between_its_closest_rows_and_those_of_the_crystal_below_deg": 0}, "the_conductor's_atoms_at_the_join_beyond_two_perfect_faces": 6}, "resistance": {"by_method": {"r²SCAN": {"specific_resistance_fOhm_m2": 9.46, "conductance_per_fOhm_m2": 0.08094, "perfect_crystal's_ballistic_conductance_per_fOhm_m2": 0.346, "percent_of_channels_reflected": 76.6, "change_in_the_resistance_on_every_other_k_point_percent": -2.8}, "PBEsol": {"specific_resistance_fOhm_m2": 8.03, "conductance_per_fOhm_m2": 0.09232, "perfect_crystal's_ballistic_conductance_per_fOhm_m2": 0.357, "percent_of_channels_reflected": 74.1, "change_in_the_resistance_on_every_other_k_point_percent": -1.5}, "LAK": {"specific_resistance_fOhm_m2": 10.7, "conductance_per_fOhm_m2": 0.07305, "perfect_crystal's_ballistic_conductance_per_fOhm_m2": 0.339, "percent_of_channels_reflected": 78.5, "change_in_the_resistance_on_every_other_k_point_percent": -1.0}}, "range_across_methods_as_percent_of_their_mean": 28.9, "what_it_adds_to_a_via_of_10_by_10_nm_in_r²SCAN_ohm": 94.6}, "adhesion": {"the weakest cut": {"Cl_atoms_on_each_half": {"lower": 2, "upper": 2}, "outer_layers_of_each_relaxed_half_ending_at_its_face": {"lower": "6 Si + 3 Nb / 2 Si + 1 Nb / 2 Cl", "upper": "2 Si + 1 Cl + 1 Nb (over 0.9 Å) / 1 Cl"}, "work_functions_of_the_parted_faces_in_r²SCAN_eV": {"lower half": 4.35, "upper half": 5.55}}}, "other_low_forms": [{"r²SCAN_energy_over_the_given_form_J_m2": 0.056, "the_conductor's_atoms_at_the_join_beyond_two_perfect_faces": 0, "r²SCAN_specific_resistance_fOhm_m2": 7.91}, {"r²SCAN_energy_over_the_given_form_J_m2": 0.065, "the_conductor's_atoms_at_the_join_beyond_two_perfect_faces": 0, "r²SCAN_specific_resistance_fOhm_m2": 7.56}], "with_copper_for_comparison": {"Cu(111) | about 7.5 Cl atoms per nm² | Cu(111)": {"specific_resistance_fOhm_m2": {"r²SCAN": 3.69, "PBEsol": 2.92, "LAK": 4.34}}}, "bonds_and_charges_in_r²SCAN": {"Cl": {"its_atoms": {"Cl": {"atoms": 4, "mean_bader_charge_e": -0.65, "mean_hirshfeld_moment_muB": 0.0}}, "their_neighbours": {"Cl-Si": {"shortest_A": 2.57}, "Cl-Cl": {"shortest_A": 3.29}, "Cl-Nb": {"shortest_A": 2.45, "within_2.96_A": {"for_each_atom": 2.0, "mean_A": 2.56}}}, "the_leads'_atoms_that_it_touches_beyond_that_range": {"Nb": {"atoms": 6, "mean_bader_charge_e": 1.07, "mean_hirshfeld_moment_muB": 0.01}}}, "the leads' deeper relaxed planes": {"lower NbSi2": {"Si": {"atoms": 12, "mean_bader_charge_e": -0.45, "mean_hirshfeld_moment_muB": 0.0}, "Nb": {"atoms": 6, "mean_bader_charge_e": 0.9, "mean_hirshfeld_moment_muB": 0.01}}, "upper NbSi2": {"Nb": {"atoms": 6, "mean_bader_charge_e": 0.9, "mean_hirshfeld_moment_muB": 0.01}, "Si": {"atoms": 12, "mean_bader_charge_e": -0.44, "mean_hirshfeld_moment_muB": 0.0}}}, "net_bader_charge_e_per_nm2": {"Cl": -4.4}}, "notes": ["From the bottom up, the repeat's layers of atoms around the Cl are 6 Si + 3 Nb / 3 Cl + 1 Nb + 1 Si / 3 Si + 1 Cl + 1 Nb (over 0.8 Å) / 6 Si + 3 Nb, with 2.3, 2.3 and 2.0 Å between their mean heights. The plane there that the fewest bonds between the leads' atoms cross has 11% as many as in the lower crystal, counting a bond as fading from 2.69 to 3.0 Å.", "On parting, 2 Si of the leads moved by over 1 Å (up to 4.1), and the work includes whatever that rebuilding gains.", "r²SCAN found moments of up to 0.4 μB in the stack, 0.3 μB in the lower half and 0.4 μB in the upper half, counting the slab's far faces. The other methods' single points lost them, so those moments may be an artefact of r²SCAN."], "structure": {"about": "The relaxed slab. Its first 18 atoms and its next 18 are perfect crystal, which the lower and the upper lead continue.", "cell_A": [[8.3041, 0.0, 0.0], [-4.1521, 7.1916, 0.0], [0.0, 0.0, 38.0]], "atoms_A": [["Si", 0.76, 3.596, 8.694], ["Si", 4.912, 1.199, 8.694], ["Si", -3.392, 5.993, 8.694], ["Si", 7.544, 1.199, 8.694], ["Si", -0.76, 5.993, 8.694], ["Si", 3.392, 3.596, 8.694], ["Nb", -2.076, 3.596, 8.694], ["Nb", 2.076, 1.199, 8.694], ["Nb", 2.076, 5.993, 8.694], ["Si", -2.734, 7.133, 6.5], ["Si", 1.418, 4.736, 6.5], ["Si", 5.57, 2.338, 6.5], ["Si", -1.418, 4.853, 6.5], ["Si", 2.734, 2.456, 6.5], ["Si", 6.886, 0.059, 6.5], ["Nb", 0.0, 2.397, 6.5], ["Nb", 4.152, 0.0, 6.5], ["Nb", 4.152, 4.794, 6.5], ["Nb", 6.565, 1.259, 28.449], ["Nb", 2.413, 3.656, 28.449], ["Nb", -1.739, 6.053, 28.449], ["Si", 0.995, 5.995, 28.449], ["Si", 0.995, 1.2, 28.449], ["Si", 5.147, 3.597, 28.449], ["Si", 3.831, 6.112, 28.449], ["Si", 3.831, 1.318, 28.449], ["Si", -0.321, 3.715, 28.449], ["Nb", 2.413, 6.053, 30.643], ["Nb", 2.413, 1.259, 30.643], ["Nb", -1.739, 3.656, 30.643], ["Si", 3.831, 3.597, 30.643], ["Si", -0.321, 5.995, 30.643], ["Si", -0.321, 1.2, 30.643], ["Si", 5.147, 1.318, 30.643], ["Si", 0.995, 3.715, 30.643], ["Si", -3.157, 6.112, 30.643], ["Si", 0.635, 3.699, 15.172], ["Si", 5.062, 1.2, 15.35], ["Si", -3.418, 6.056, 15.199], ["Si", -0.653, 1.13, 15.233], ["Si", 0.122, 7.075, 17.179], ["Si", 3.425, 3.524, 15.147], ["Nb", 6.214, 3.603, 15.276], ["Nb", 2.087, 1.219, 15.358], ["Nb", 2.089, 5.953, 15.325], ["Si", -2.718, 7.156, 13.105], ["Si", 1.436, 4.763, 13.086], ["Si", 5.583, 2.349, 13.091], ["Si", -1.446, 4.836, 13.07], ["Si", 2.7, 2.4, 13.088], ["Si", 6.876, 0.041, 13.111], ["Nb", -0.012, 2.4, 13.028], ["Nb", 4.154, 0.008, 13.126], ["Nb", 4.151, 4.79, 13.037], ["Si", 6.875, 2.327, 10.873], ["Si", -1.402, 7.133, 10.89], ["Si", 2.733, 4.731, 10.871], ["Si", 1.416, 2.463, 10.868], ["Si", 5.555, 0.057, 10.891], ["Si", -2.728, 4.862, 10.872], ["Nb", 0.001, -0.003, 10.898], ["Nb", -0.005, 4.795, 10.887], ["Nb", 4.15, 2.398, 10.894], ["Nb", 6.558, 1.235, 21.826], ["Nb", 2.383, 3.627, 21.831], ["Nb", -1.683, 6.095, 21.825], ["Si", 1.129, 6.066, 21.946], ["Si", 0.9, 1.238, 21.907], ["Si", 5.218, 3.866, 21.827], ["Si", 3.86, 6.022, 21.902], ["Si", 3.902, 1.187, 22.017], ["Si", -0.372, 3.472, 21.872], ["Nb", 2.425, 6.049, 24.117], ["Nb", 2.403, 1.264, 24.062], ["Nb", -1.744, 3.646, 24.08], ["Si", 3.825, 3.6, 24.011], ["Si", -0.334, 5.976, 24.038], ["Si", -0.38, 1.185, 24.092], ["Si", 5.19, 1.348, 24.1], ["Si", 1.004, 3.712, 24.037], ["Si", -3.136, 6.128, 24.035], ["Nb", 4.485, 4.856, 26.244], ["Nb", 4.489, 0.055, 26.25], ["Nb", 0.339, 2.458, 26.255], ["Si", 7.332, 0.058, 26.281], ["Si", 3.171, 2.458, 26.255], ["Si", -0.978, 4.851, 26.262], ["Si", 1.647, 4.848, 26.27], ["Si", 1.657, 0.06, 26.262], ["Si", 5.802, 2.473, 26.28], ["Si", -0.739, 5.911, 15.318], ["Si", 4.214, 2.68, 20.103], ["Cl", 1.538, 1.983, 17.764], ["Nb", 4.586, 0.126, 19.72], ["Cl", -2.053, 3.614, 17.767], ["Cl", 2.984, 4.936, 17.62], ["Cl", 6.989, 0.729, 19.373], ["Si", 2.287, 1.039, 20.035], ["Nb", 4.064, 2.559, 17.415], ["Si", 0.376, 4.787, 20.148]]}, "run_times": ["r²SCAN relaxation of a bulk crystal, in our DFT code (9 atoms): 19 s on 16 vCPUs (Intel Xeon).", "r²SCAN relaxation of the bulk crystals on their common plane lattice, in our DFT code (9 atoms): 24 s on 16 vCPUs (Intel Xeon).", "search for the stack's forms with the learned potentials PET-MAD-XS and PET-MAD, 4 runs (94 atoms): 1,024 to 1,311 s each on 16 vCPUs (AMD EPYC).", "r²SCAN relaxation of the stack, in our DFT code, 13 runs (91 to 100 atoms): 229 to 1,038 s each on 16 vCPUs (AMD EPYC, Intel Xeon).", "r²SCAN single point of a strained bulk crystal, in our DFT code (9 atoms): 68 s on 16 vCPUs (Intel Xeon).", "r²SCAN single point, in our DFT code, 5 runs (50 to 100 atoms): 609 to 7,712 s each on 16 vCPUs (AMD EPYC, Intel Xeon).", "search for the weakest cut with the learned potentials PET-MAD-XS and PET-MAD, 2 runs (100 atoms): 233 to 274 s each on 16 vCPUs (AMD EPYC).", "r²SCAN relaxation of one of the parted halves, in our DFT code, 12 runs (49 to 51 atoms): 37 to 122 s each on 16 vCPUs (AMD EPYC, Intel Xeon 6975P-C).", "PBEsol relaxation of a bulk crystal, in our DFT code (9 atoms): 12 s on 16 vCPUs (AMD EPYC).", "PBEsol single point, in our DFT code, 2 runs (50 atoms): 172 to 209 s each on 16 vCPUs (Intel Xeon).", "RPBE relaxation of a bulk crystal, in our DFT code (9 atoms): 26 s on 16 vCPUs (Intel Xeon).", "RPBE single point, in our DFT code, 2 runs (50 atoms): 153 to 228 s each on 16 vCPUs (Intel Xeon, Intel Xeon 6975P-C).", "PBEsol single point, in our DFT code (100 atoms): 17 s on one H100.", "RPBE single point, in our DFT code (100 atoms): 16 s on one H100.", "r²SCAN transmission in our DFT code, 3 runs (256 to 262 atoms): 77 to 81 s each on one H100.", "PBEsol transmission in our DFT code (262 atoms): 80 s on one H100.", "LAK transmission in our DFT code (262 atoms): 124 s on one H100."]}